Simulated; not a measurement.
{"property": "XPS core-level shifts at a defect", "host": "cuprite Cu₂O", "formula": "Cu2O", "space_group": "Pn-3m", "defect": "Mg on a site of Cu next to Mg on a site of Cu", "symbol": "Mg_Cu–Mg_Cu(+2)", "charge": 2, "series": ["Core-level shifts of Mg in cuprite Cu₂O", "Core-level shifts of the host's atoms around a guest on a site of Cu next to Mg on a site of Cu in cuprite Cu₂O"], "method": "Every value is calculated by DFT, and not measured, in the plane-wave PAW program VASP 6.6.1. The cell has 120 sites, on a lattice from r²SCAN in our DFT code, with one mean-value k-point, a cutoff of 410 eV, a finer grid for the density than usual and the PAW files Cu, Mg_GW and O. The start is the lowest state of this charge in an earlier search of many sites, shapes and spins, in r²SCAN and HSE06. Its relaxation is in the meta-GGA r²SCAN, as a closed shell. That state's bonds, charges and core levels are used to choose at most three atoms, within 5.5 Å of the defect. On that structure, r²SCAN, the screened hybrid HSE06 and the GGA PBEsol give each one's binding energy as the difference of two total energies (ΔSCF), without and with a whole core hole. Its electron leaves the cell, the valence electrons relax, and the atoms and the other core electrons are held. The hole has no spin, and there is no spin–orbit coupling. Such an energy holds a constant of the PAW file, so only its shift is given, from a reference in the same supercell. Our own code aligns each cell with the perfect one by its far atoms' core levels, and takes out the potential of a charged defect's images, as Kumagai and Oba's point charges (Phys. Rev. B 89, 195205) in the crystal's calculated static permittivity. Bader charges are from critic2, with the smooth valence density summed in the whole density's basins, so they can differ from all-electron ones. The warm-ups start from neutral atoms' density, which in a charged cell draws a harmless warning from VASP's mixer (BRMIX).", "definitions": "A positive shift is to a higher binding energy. It's that between two peaks of one sample, with one Fermi level, in the limit of few defects. A defect that moves the Fermi level also moves all the peaks together, which isn't counted. A charged defect's own potential is counted, with no screening by free carriers or by a nearby defect of the other sign. The initial-state part is from the Kohn–Sham core level in the ground state, and the screening part is the rest, which is negative where the electrons screen the hole better than at the reference. The final state is the one that an SCF with a closed shell reached, and there are no satellites, widths or intensities. Few atoms lie beside a dilute defect, so a shift doesn't show that its peak could be seen. A small v is a vacancy.", "lab_check": "This method missed its lab check, whose mark was a mean miss of 25%. On 36 shifts of a host's atom with one or two known bonds changed, r²SCAN's mean miss was 0.63 eV, or 56% of the measured shifts' mean size (59% in HSE06 and 52% in PBEsol). Of the 34 that were measured at 0.3 eV or more, it gave 33 the right sign and 1 almost no shift, but it gave the smaller shift of Si–H in silicon the wrong sign. All are lines of O, C, Si, Ge or As, so no metal's line was checked, and none was measured at a lone defect in a bulk crystal. They are of the same bond at a surface, at an interface or in a film, where its strain, screening and charge differ. Our shift was too large in 13 of the 14 where our defect was charged (mostly O–H), and too small in 15 of the 22 where it was neutral. On 6 shifts between two forms of a guest, mostly in heavily doped or implanted samples, r²SCAN's mean miss was 2.55 eV (89%), with every sign right. Most of that miss is from two shifts in SiO₂ between forms of opposite charge, which it made about 2.5 times too large.", "known_error": "In our tests in r²SCAN, a cell about twice as large moved 35 shifts at 16 charged defects by a mean 0.02 eV (1.5% of their mean size) and at most 0.08, and 12 shifts at 6 neutral ones by a mean 0.04 eV (6%) and at most 0.15, at a deep defect in silicon. A cutoff of 600 eV with harder PAW files for the light elements moved 20 shifts by a mean 0.01 eV (0.7%). Like atoms' core levels in the perfect cells differ by up to 0.04 eV, and mostly by under 0.01, so a shift of under 0.1 eV means little. Searching 61 defects again, with three times the random moves, found a lower state at 7 of their 183 stable charges (4%).", "notes": ["In our test on one pair of gas molecules, the frozen core of this PAW file for Mg made the Mg 2p shift 13% larger than all-electron ΔSCF's in PySCF."], "lines": [{"line": "Mg 2p", "atom": "Mg2", "which": "the defect's own Mg", "neighbours_in_r²SCAN": "4 O at 1.94 to 2.12 Å", "Bader_charge_in_r²SCAN_e": 1.68, "against": "the line of Mg_Cu(+1) in the same crystal", "shift_eV": {"r²SCAN": 0.51, "HSE06": 0.57, "PBEsol": 0.48}, "agreement_between_methods": "The three methods agree on the sign. They span 0.09 eV, or 17% of their mean size.", "parts_in_r²SCAN_eV": {"initial_state": 0.53, "screening": -0.02}, "alignment_and_images_included_in_r²SCAN_eV": 0.42, "reference_sites_in_r²SCAN": [{"neighbours": "4 O at 1.94 to 2.09 Å", "Bader_charge_e": 1.68}]}, {"line": "Mg 2p", "atom": "Mg3", "which": "the defect's own Mg", "neighbours_in_r²SCAN": "4 O at 2.00 to 2.03 Å", "Bader_charge_in_r²SCAN_e": 1.67, "against": "the line of Mg_Cu(+1) in the same crystal", "note": "With the hole the lowest empty level lies only 0.18 eV in PBEsol above the highest filled one, at this k-point. So some charge may have fallen towards that hole, or another final state may lie close by, and this shift is less sure.", "shift_eV": {"r²SCAN": 0.78, "HSE06": 0.88, "PBEsol": 0.71}, "agreement_between_methods": "The three methods agree on the sign. They span 0.17 eV, or 22% of their mean size.", "parts_in_r²SCAN_eV": {"initial_state": 0.85, "screening": -0.07}, "alignment_and_images_included_in_r²SCAN_eV": 0.45, "reference_sites_in_r²SCAN": [{"neighbours": "4 O at 1.94 to 2.09 Å", "Bader_charge_e": 1.68}]}, {"line": "Cu 2p", "atom": "Cu1", "which": "part of the defect itself, on no site of Cu's own or sharing one", "neighbours_in_r²SCAN": "2 O at 2.05 to 2.08 Å and 4 Cu at 2.31 to 2.55 Å", "Bader_charge_in_r²SCAN_e": 0.39, "against": "the line of Cu in the perfect crystal", "shift_eV": {"r²SCAN": 0.92, "HSE06": 1.08, "PBEsol": 0.88}, "agreement_between_methods": "The three methods agree on the sign. They span 0.20 eV, or 21% of their mean size.", "parts_in_r²SCAN_eV": {"initial_state": 0.37, "screening": 0.55}, "alignment_and_images_included_in_r²SCAN_eV": 0.8, "reference_sites_in_r²SCAN": [{"neighbours": "2 O at 1.84 Å", "Bader_charge_e": 0.55}]}], "structure_in_r²SCAN": {"shape": "One Cu lies between the sites, with 2 O at 2.05 to 2.08 Å and 4 Cu at 2.31 to 2.55 Å. One Mg lies between the sites, with 4 O at 1.94 to 2.12 Å. One Mg lies between the sites, with 4 O at 2.00 to 2.03 Å. A 2-fold site of Cu is empty, 1.35 Å from the Mg and 4.32 Å from the Mg. A 2-fold site of Cu is empty, 4.01 Å from the Cu, 1.65 Å from the Mg and 1.31 Å from the Mg. A 2-fold site of Cu is empty, 1.01 Å from the Cu, 4.65 Å from the Mg and 1.69 Å from the Mg.", "largest_force_eV_per_Å": 0.04, "triplet_above_the_closed_shell_at_this_structure_and_k_point_eV": 0.79, "nearest_and_most_shifted_atoms": {"columns": "atom, x, y and z (Å from the defect's middle), Bader charge (e), and initial-state shift (eV; Cu 2p, Mg 2p and O 1s) from its own site in the perfect crystal, or for one of the defect's own atoms from its reference", "rows": ["Cu1 2.329 2.474 -0.030 +0.39 +0.37", "Mg2 -1.572 -1.626 -0.026 +1.68 +0.53", "Mg3 0.509 0.483 0.024 +1.67 +0.85", "O4 -1.268 0.277 -0.902 -1.31 +1.07", "O5 0.305 -1.301 0.911 -1.31 +1.09", "O6 2.304 0.588 -0.911 -1.22 +1.13", "O7 0.536 2.281 0.943 -1.22 +1.21", "O8 -3.241 -1.462 0.954 -1.21 +0.42", "O9 -1.462 -3.335 -0.966 -1.22 +0.44", "Cu10 4.024 4.046 -0.062 +0.58 +1.36", "Cu11 1.499 3.522 2.067 +0.55 +1.06", "Cu12 3.562 1.575 -2.010 +0.56 +1.00", "Cu13 1.783 3.844 -2.114 +0.57 +1.05", "Cu14 3.757 1.679 2.090 +0.56 +0.98", "Cu15 -4.401 -2.505 1.962 +0.57 +0.65", "Cu16 -0.595 1.551 -2.236 +0.50 +1.03", "Cu17 -0.313 -2.486 2.283 +0.51 +1.06", "Cu18 -0.531 1.714 2.393 +0.52 +1.06"]}, "references": {"Mg_Cu(+1)": "One Mg lies between the sites, with 4 O at 1.94 to 2.09 Å. A 2-fold site of Cu is empty, 1.19 Å from the Mg. Of the host's other atoms, these have drawn together: Cu–Cu from 3.00 to 2.49 Å, Cu–Cu from 3.00 to 2.32 Å and Cu–Cu from 3.00 to 2.49 Å."}, "primitive_cell_Å": ["4.2470 0.0000 0.0000", "0.0000 4.2470 0.0000", "0.0000 0.0000 4.2470"], "supercell_matrix": [[-2, 1, 2], [2, -2, 1], [2, 1, 2]], "nearest_image_Å": 12.7}, "run_times": ["r²SCAN relaxation in VASP, with core levels and a triplet's single point, 2 runs (120 atoms): 1,157 to 1,773 s each on 16 vCPUs (AMD EPYC, Intel Xeon).", "r²SCAN relaxation of the perfect cell in VASP, with core levels (120 atoms): 454 s on 16 vCPUs (AMD EPYC).", "r²SCAN single point in VASP, and its Bader charges in critic2, 3 runs (120 atoms): 458 to 700 s each on 16 vCPUs (AMD EPYC, Intel Xeon).", "r²SCAN single points without a core hole and with each, in VASP, from a semilocal warm-up, 4 runs (120 atoms): 668 to 1,199 s each on 16 vCPUs (AMD EPYC, Intel Xeon).", "HSE06 single point without a core hole, in VASP, from a semilocal warm-up, 3 runs (120 atoms): 1,440 to 2,066 s each on 16 vCPUs (AMD EPYC).", "HSE06 single point with a core hole, in VASP, from a semilocal warm-up, 6 runs (120 atoms): 1,105 to 2,324 s each on 16 vCPUs (AMD EPYC, Intel Xeon).", "PBEsol single points without a core hole and with each, in VASP, from a semilocal warm-up, 4 runs (120 atoms): 308 to 684 s each on 16 vCPUs (AMD EPYC).", "PBEsol single point without a core hole, in VASP, from a semilocal warm-up (120 atoms): 175 s on 16 vCPUs (AMD EPYC)."]}